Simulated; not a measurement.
{"fragment": "CuO", "formula": "CuO", "face": "Cu(111)", "about": "Part of a network of reactions for the thermal atomic layer deposition of Cu on itself. The slab was cut from the crystal at rev-vdW-DF2's lattice (a = 3.608 Å), and is 6.2 Å thick, with its lowest 50% of atoms held. In rev-vdW-DF2's tests of this slab with Cl, CO and an adatom, a finer k-mesh than the energies' moved an energy of adsorption by up to 0.02 eV (1.4%), a wider cell (where the site was the same) by 0.03 eV (2.2%), and more held layers by 0.04 eV (3.0%), where the percentages are of those energies' mean size.", "method": "Plane-wave PAW DFT. rev-vdW-DF2 made the structures and vibrations, from starts that learned potentials proposed, and r²SCAN+rVV10, optB88-vdW and RPBE are single points on those structures. optB88-vdW is close kin to rev-vdW-DF2, so their agreement shows little, and RPBE has no dispersion, so it binds large fragments too weakly. A star marks what is adsorbed. Each fragment is alone in its cell on a clean face, where a film that grows is crowded and rough. Energies are electronic, with no zero-point energy unless they say so. The slab is Cu64, with its lowest 32 atoms held, in a cell of 0.90 nm² by 20 Å, with a dipole correction. Its k-mesh is 2×2 shifted for structures and 4×4 shifted for energies, which are extrapolated from a Gaussian smearing of 0.2 eV. Each energy had a search for lower electronic states. rev-vdW-DF2's also tested for a magnet, and the other methods have spin only where it found one. Free molecules and solids were relaxed in rev-vdW-DF2 too, in cells and meshes of their own, and each method has one cutoff for them and the slab. Atoms count as bonded within 1.22 times the sum of their covalent radii plus 0.1 Å, and hollows of different stacking aren't told apart. Wavenumbers are with the slab held still, so by the reduced mass the stretch of a bond to one of its atoms is too low, by up to about half where that atom is much the lighter.", "search": "The learned potential PET-MAD relaxed 40 starts, which were made by docking it at random sites. It then tried 16 changes to the lowest. Another learned potential relaxed 48 more starts. DFT relaxed 3 of the proposed structures.", "known_errors": ["Against 9 binding energies of H, O and small molecules on Ru, Rh and Ir, derived from measurements, the mean absolute error was 0.33 eV (29% of the mean size) in rev-vdW-DF2, 0.49 (43%) in r²SCAN+rVV10, 0.33 (29%) in optB88-vdW and 0.29 (25%) in RPBE. In rev-vdW-DF2, all of them were too strong. RPBE's error is mostly that of NH₃ and two alkanes, which it binds too weakly or not at all. In rev-vdW-DF2, 7 differences between them of over 0.2 eV (0.61 on average) were 25% off, and 100% had the right sign. So rev-vdW-DF2 missed our pass mark (0.2 eV and 25%, with differences under 50% off and 85% right in sign). Trends between faces are barely tested. No measured case had a halogen, a precursor or a large ligand, or was on Mo or a compound.", "In all 26 whole reactions that were checked against tabulated enthalpies (of metal halides, carbonyls and RuO₄), all four methods put the way from the gaseous precursor to the film too far uphill, by a mean 1.6 to 1.9 eV a molecule (47% to 57% of the mean size). Their spread doesn't show this error, and how it's shared among the steps is unknown.", "A random 75 early fragments were searched again, about three times as hard and from another seed. In rev-vdW-DF2 that found a state over 0.1 eV lower (3% of a mean formation energy) in 6 of them, by at most 0.8 eV. The larger ones among them had had about 50 to 65 starts on PET-MAD, where later ones have 112."], "adsorption_energy_eV": {"reaction": "CuO(g) → CuO*", "unpaired_electrons_in_the_gas": 1, "rev-vdW-DF2": -4.02, "r²SCAN+rVV10": -4.54, "optB88-vdW": -4.0, "RPBE": -3.12, "range": "1.42 eV, 36% of their mean size (0.54 eV without RPBE)", "signs": "agree"}, "formation_energy_eV": {"reaction": "Cu(solid) + H2O(g) → CuO* + H2(g)", "rev-vdW-DF2": 1.6, "r²SCAN+rVV10": 1.54, "optB88-vdW": 1.48, "RPBE": 1.93, "range": "0.45 eV, 27% of their mean size (0.12 eV without RPBE)", "signs": "agree"}, "desorption": {"about": "Whole, by detailed balance with an ideal gas, assuming that every collision sticks with no barrier, on 15 sites a nm². It may react sooner. The adsorbate's atoms vibrate harmonically on a rigid slab, with imaginary modes and those under 50 cm⁻¹ raised to that, which understates the entropy of what is loosely bound.", "°C": [200, 300, 400], "rev-vdW-DF2_zero_point_change_on_adsorbing_eV": 0.04, "free_energy_of_adsorption_at_10_Pa_eV": {"rev-vdW-DF2": [-2.77, -2.52, -2.27], "r²SCAN+rVV10": [-3.29, -3.04, -2.79], "optB88-vdW": [-2.75, -2.5, -2.25], "RPBE": [-1.87, -1.62, -1.37]}, "log10_rate_constant_per_s": {"rev-vdW-DF2": [-25.5, -18.2, -13.1], "r²SCAN+rVV10": [-31.1, -22.8, -17.0], "optB88-vdW": [-25.3, -18.0, -13.0], "RPBE": [-16.0, -10.3, -6.4], "range": [15.1, 12.5, 10.6], "range_without_RPBE": [5.8, 4.8, 4.0]}}, "in_rev-vdW-DF2": {"bonded": "Cu to 3 Cu; O to 3 Cu", "bonds_to_the_slab_Å": {"Cu1–Cu(s)": [2.35, 2.37, 2.63], "O2–Cu(s)": [1.95, 2.0, 2.02]}, "own_bonds_Å": {"Cu1–O2": 1.96}, "bader_charge_e": -0.68, "bader_charges_e": {"Cu1": 0.32, "O2": -1.0}, "work_function_eV": {"clean": 5.02, "with_it": 4.87}, "d_band_centre_of_the_bonded_atoms_when_clean_eV": -2.44, "largest_move_of_a_slab_atom_Å": 0.18, "wavenumbers_cm-1": "68 116 169 277 347 368", "poses_and_their_eV_above_it_on_the_structures_mesh": [["Cu to 3 Cu; O to 3 Cu", 0.0], ["Cu to 3 Cu; O to 3 Cu", 0.09]], "structure_Å": "Cu1 0.00 0.00 1.82; O2 1.12 1.53 1.31; Cu(s) -0.09 -1.98 0.10; Cu(s) -1.44 0.18 -0.06; Cu(s) 1.32 0.13 -0.12; Cu(s) 2.50 2.42 0.16; Cu(s) -0.14 2.42 0.11"}, "run_times": ["a search for a fragment's poses with the learned potential PET-MAD (66 atoms): 78 s on 16 vCPUs (AMD EPYC).", "relaxations with a learned potential, and not DFT (66 atoms): 4 s on one shared H100.", "rev-vdW-DF2 relaxation of a slab, 4 runs (64 to 66 atoms): 33 to 181 s each on 16 vCPUs (AMD EPYC, Intel Xeon).", "rev-vdW-DF2 single point on a slab, with a search for lower electronic states, 3 runs (64 to 66 atoms): 17 to 555 s each on 16 vCPUs (AMD EPYC, Intel Xeon).", "r²SCAN+rVV10 single point on a slab, with a search for lower electronic states, 2 runs (64 to 66 atoms): 232 to 579 s each on 16 vCPUs (Intel Xeon).", "optB88-vdW single point on a slab, with a search for lower electronic states, 2 runs (64 to 66 atoms): 35 to 46 s each on 16 vCPUs (AMD EPYC).", "RPBE single point on a slab, with a search for lower electronic states, 2 runs (64 to 66 atoms): 31 to 37 s each on 16 vCPUs (AMD EPYC).", "rev-vdW-DF2 force constants of an adsorbate by finite differences in the DFT code (66 atoms): 177 s on 16 vCPUs (AMD EPYC)."]}